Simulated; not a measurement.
{"material": "amorphous Mg₇₀Zn₂₇Au₃", "nominal_atomic_percent": {"Au": 3.0, "Mg": 70.0, "Zn": 27.0}, "how_its_cells_were_made": "The learned potential PET-MAD-S 1.6 cooled 6 melts of about 100 atoms (starting temperature 1100 to 1300 K) at 12 to 15 K/ps, with its pressure corrected to DFT's, to 45% of their starting temperature, and then to 300 K in a few ps. VASP, in r²SCAN at one k-point, without spin, then relaxed each glass's atoms and volume at 0 K. So fast a quench leaves more disorder than a real glass has, and the composition may really crystallise or unmix.", "cell": "Number 3 of 6. One cell's values scatter about the glass's.", "atoms_in_the_cell": {"Au": 2, "Mg": 69, "Zn": 27}, "structure": {"method": "A learned potential's quench, relaxed in r²SCAN by VASP.", "cubic_cell_side_angstrom": 12.486, "positions_angstrom": {"Au": [[1.02, 7.16, 2.5], [4.65, 9.83, 2.47]], "Mg": [[3.62, 7.74, 1.08], [12.48, 12.01, 1.51], [5.33, 1.84, 8.81], [4.85, 4.73, 9.07], [0.47, 3.21, 5.38], [6.87, 11.8, 9.38], [1.07, 3.84, 10.42], [11.85, 10.57, 6.88], [12.11, 7.53, 7.18], [9.84, 12.32, 8.49], [8.28, 2.12, 9.64], [7.43, 1.15, 6.76], [8.42, 5.74, 2.87], [12.15, 4.59, 8.03], [4.53, 0.31, 11.37], [0.18, 11.78, 9.67], [2.63, 3.23, 7.7], [1.64, 2.1, 2.88], [10.36, 4.64, 10.96], [0.47, 5.45, 0.34], [11.3, 2.07, 9.91], [0.6, 9.24, 4.45], [7.44, 0.32, 12.39], [2.53, 8.74, 6.72], [5.69, 5.37, 1.12], [0.18, 1.13, 7.41], [8.3, 0.06, 3.65], [12.04, 4.88, 2.98], [7.56, 6.46, 5.65], [3.35, 5.41, 11.7], [6.22, 3.2, 11.53], [1.36, 6.11, 5.12], [2.13, 6.28, 8.67], [4.46, 2.49, 1.38], [0.27, 12.39, 4.57], [10.3, 12.4, 11.55], [2.21, 10.52, 11.82], [2.85, 5.09, 2.54], [5.6, 4.41, 3.89], [8.24, 10.76, 6.44], [7.15, 8.88, 8.76], [5.06, 1.41, 4.37], [8.06, 9.14, 3.94], [9.44, 6.21, 8.2], [11.89, 2.5, 0.53], [10.02, 2.73, 7.12], [7.54, 2.75, 1.95], [10.52, 7.11, 0.67], [3.17, 12.18, 1.64], [1.12, 9.1, 9.34], [10.69, 2.2, 3.63], [10.2, 9.24, 8.96], [5.63, 7.36, 3.41], [8.34, 9.95, 11.37], [8.1, 3.37, 4.91], [4.29, 6.04, 6.15], [5.31, 10.01, 12.17], [6.01, 7.03, 10.96], [4.76, 12.09, 6.87], [11.94, 6.88, 10.25], [9.76, 10.49, 1.64], [11.53, 9.68, 11.62], [5.45, 9.0, 6.03], [4.02, 10.39, 9.2], [10.74, 7.69, 3.64], [10.51, 5.31, 5.52], [3.18, 11.04, 4.58], [7.49, 7.99, 1.01], [1.55, 0.97, 11.67]], "Zn": [[10.21, 0.27, 5.76], [7.47, 3.94, 7.64], [12.11, 9.25, 1.73], [9.15, 2.54, 12.1], [5.31, 3.31, 6.45], [3.19, 3.6, 4.92], [1.16, 7.96, 12.17], [2.69, 0.69, 9.08], [2.1, 3.29, 0.42], [5.78, 0.16, 2.07], [2.0, 9.82, 2.14], [8.16, 5.37, 0.02], [3.38, 8.11, 10.77], [10.52, 10.48, 4.47], [2.02, 11.47, 7.27], [10.07, 4.27, 1.26], [9.73, 8.4, 6.22], [9.75, 0.92, 1.49], [8.93, 7.28, 10.78], [2.5, 1.16, 5.71], [4.52, 7.61, 8.5], [7.09, 10.59, 1.77], [6.04, 11.19, 4.41], [3.11, 8.1, 4.07], [6.68, 6.36, 8.14], [3.54, 2.76, 10.65], [7.7, 4.93, 10.02]]}}, "density": {"method": "The volume that VASP's r²SCAN gave after the learned potential's quench.", "known_error": "Against 31 measured amorphous metals it was 3% high on average, and its root-mean-square error in a change was 9%.", "g_per_cm3": 3.27}, "resistivity": {"method": "Calculated by the Kubo–Greenwood formula, in r²SCAN without spin, by our plane-wave PAW DFT code, at 500 eV on a shifted 3×3×3 mesh. The formula's delta function is broadened to a half-width of 0.1 eV at 1/e of its height. The conductivity is averaged over the axes. The structure is VASP's relaxed one, with no thermal motion, so the temperature enters only by the Fermi function. Spin–orbit coupling, localisation beyond the cell, and a real sample's impurities, voids and surfaces are left out.", "known_error": "It narrowly missed our bar on 93 measured amorphous metals with under 40% of Mn, Fe and Co. It was about 10% low on average, and the root-mean-square error of the logarithm was 26% (32% among films), against 53% for one constant. By a split made afterwards, the 71 that are based on transition metals give 21% against 28%, with 83% of clearly different pairs in the right order, where our bar is 85%. All ten that measure over 300 µΩ cm came out at 0.4 to 0.7 of that. Only one of the 93 held nitrogen, and none was a boride or phosphide of an early transition metal.", "cautions": ["Some of these results are doubtful; see the notes after them."], "at_300_k_microohm_cm": 48.3, "at_other_broadenings_microohm_cm": {"0.05 eV": 53.2, "0.2 eV": 51.3, "0.4 eV": 55.4}, "notes_on_the_results": {"cautions": ["In this cell, the program found no broadening at which the conductivity is level at 300 K.", "Among the 16 checked alloys that were calculated at under 100 µΩ cm, one constant did nearly as well as this method (27% against 24%), and so good a conductor can need a larger cell."]}}, "density_of_states": {"method": "Our sums over the same levels, in r²SCAN without spin, by our plane-wave PAW DFT code, each broadened by exp(−x²/s²) with s = 0.15 eV, and counting both spins.", "known_error": "It wasn't checked against measurements. A measured Sommerfeld coefficient is larger than the bare one, by the electrons' coupling to vibrations and spins.", "at_the_fermi_level_per_ev_and_atom": 0.34}, "run_times": ["r²SCAN ground state and Kubo–Greenwood sums in our DFT code (98 atoms): 170 s on 16 vCPUs (AMD EPYC)."]}